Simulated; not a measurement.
{"formula": "ScPtP", "space_group": "P2_1/m", "property": "band gap", "method": {"name": "HSE06, without phonons or spin–orbit coupling, but for the values that name the coupling", "program": "dft", "known_error": "In our tests HSE06 closed several narrow gaps, of up to 0.3 eV, and an optical one of 0.75 eV. A zero can also be false where the real crystal has a lower symmetry."}, "caution": "The crystal's structure or ground state is in some doubt; see the notes after the results.", "structure": {"cell": {"a": 6.542, "b": 3.876, "c": 11.172, "beta": 90.2}, "sites": [["Sc", "2e", 0.0305, 0.25, 0.2105], ["Sc", "2e", 0.5325, 0.25, 0.1192], ["Sc", "2e", 0.6562, 0.25, 0.4194], ["Pt", "2e", 0.0126, 0.25, 0.595], ["Pt", "2e", 0.1553, 0.25, 0.9573], ["Pt", "2e", 0.6257, 0.25, 0.7079], ["P", "2e", 0.251, 0.25, 0.4177], ["P", "2e", 0.2646, 0.25, 0.7509], ["P", "2e", 0.7501, 0.25, 0.9153]], "relaxed_in": "r²SCAN", "starting_structure": "a calculated one from the Alexandria database"}, "values": {"band_gap_eV": 0.0, "band_gap_with_spin_orbit_eV": 0.0}, "ground_state": {"method": "r²SCAN", "program": "dft", "energy_above_hull_meV_per_atom": 8, "band_gap_eV": 0.0, "band_gap_with_spin_orbit_eV": 0.0, "magnetic_order": "none"}, "notes_on_the_results": {"notes": ["The valence and conduction bands overlap, by at least 0.51 eV.", "When HSE06 is made self-consistent with spin–orbit coupling, any gap is still under 0.05 eV.", "The remaining notes are on the crystal's structure and ground state.", "The crystal lies 8 meV per atom above another structure of this formula, one from the Materials Project in space group Pnma."]}, "run_times": {"this_property": ["HSE06 single point with band energies (18 atoms, 72 k-points, bands at 11 k-points): 93 s on 16 vCPUs (Intel Xeon).", "HSE06+SOC single point with band energies (18 atoms, 72 k-points, bands at 3 k-points): 5.0 min on 16 vCPUs (AMD EPYC).", "Together these used 1.8 vCPU-hours."]}}